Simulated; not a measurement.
{"formula": "La2PtAu", "space_group": "Amm2", "property": "electric field gradients and quadrupole couplings", "method": {"name": "r²SCAN", "program": "dft", "known_error": "These runs use's own PAW data, which differ from the ground state's."}, "notes": ["The gradients are for atoms at rest. Vzz is the tensor's principal value of largest size. A coupling is the size of eQVzz/h, for the isotope's tabulated quadrupole moment Q (Stone, IAEA, INDC(NDS)-0833, 2021). A site's number counts its element's sites in the structure's order.", "Spin–orbit coupling is left out, which can move the gradients at and beside Pt and Au. In our tests it moved some heavy elements' by next to nothing, and Bi's in Bi₂Se₃ by over half.", "We haven't compared a gradient at Pt with measurement, so the known error doesn't cover it."], "caution": "Some of these results are doubtful; see the notes after them.", "structure": {"cell": {"a": 4.639, "b": 4.003, "c": 11.401}, "sites": [["La", "2a", 0, 0, 0], ["La", "2b", 0.5, 0, 0.2715], ["Pt", "2a", 0, 0, 0.7311], ["Au", "2b", 0.5, 0, 0.5492]], "relaxed_in": "r²SCAN", "starting_structure": "a calculated one from the Open Quantum Materials Database"}, "values": {"sites": {"La1": {"Vzz_1e21_V_per_m2": 2.23, "asymmetry": 0.99, "isotope": "139La", "quadrupole_coupling_size_MHz": 11.1, "highest_NQR_line_MHz": 2.13}, "La2": {"Vzz_1e21_V_per_m2": 3.55, "asymmetry": 0.38, "isotope": "139La", "quadrupole_coupling_size_MHz": 17.7, "highest_NQR_line_MHz": 3.74}, "Pt": {"Vzz_1e21_V_per_m2": 16.1, "asymmetry": 0.38}, "Au": {"Vzz_1e21_V_per_m2": 17.3, "asymmetry": 0.28, "Vzz_axis": "along b", "isotope": "197Au", "quadrupole_coupling_size_MHz": 229, "highest_NQR_line_MHz": 116}}}, "ground_state": {"method": "r²SCAN", "program": "dft", "energy_above_hull_meV_per_atom": 13, "magnetic_order": "none"}, "notes_on_the_results": {"notes": ["By Löwdin's projections in the DFT code, Au's d orbitals hold 9.55 electrons, and dxy + dx²−y² − (dxz + dyz)/2 − dz² is −0.01, with z along the axis of Vzz. These counts move charge from anions to cations, so they compare only between sites with like neighbours, and to about 0.03 electron. A positive imbalance makes Vzz more positive, but uneven p orbitals, which aren't counted, often outweigh it.", "The gradient at Pt is what is left of large parts that cancel.", "The gradient at Au is less sure than the known error says. Those of linear gold(I) were 11 to 38% too small, and those of square-planar gold(III) up to 1.9 mm/s off, most of all where the measured one is near zero.", "At La1, La2 and Pt, a coarser mesh of k-points may change the gradient by up to a quarter, or by 0.04 × 10²¹ V/m² where it is small.", "Where the asymmetry is near 1, Vzz's sign and axis say little.", "The remaining notes are on the crystal's structure and ground state.", "The crystal lies 13 meV per atom above another structure of this formula, one from our own calculations in space group Pmma."]}, "run_times": {"this_property": ["r²SCAN single point with electric field gradients (4 atoms, 9,600 k-points): 2.6 min on 16 vCPUs (Intel Xeon).", "r²SCAN single point with electric field gradients on a coarser k-mesh as a check (4 atoms, 3,900 k-points): 2.0 min on 4 vCPUs (Intel Xeon).", "r²SCAN single point (4 atoms, 1,920 k-points): 69 s on 4 vCPUs (AMD EPYC).", "Together these used 54 vCPU-minutes."]}}